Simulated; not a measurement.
{"formula": "NaAsSe2", "space_group": "Pbca", "property": "relaxed structure and ground state", "method": {"name": "r²SCAN", "program": "dft", "in_general": "The crystal is relaxed with density functional theory in a plane-wave PAW code, using r²SCAN, a meta-GGA functional, with spin. DFT starts from a learned potential's guess (PET-MAD or PET-OMat) where that lies near the starting structure, and from the starting structure too where the guess goes far. A few collinear magnetic orders are tried wherever a moment survives, and the relaxation keeps the starting symmetry unless such an order lowers it. All this is at 0 K, for perfectly ordered crystals, without zero-point energy, spin–orbit coupling, a Hubbard U or long-range dispersion forces."}, "structure": {"cell": {"a": 5.86, "b": 24.466, "c": 11.983}, "sites": [["Na", "8c", 0.2265, 0.2517, 0.1248], ["Na", "8c", 0.2391, 0.4979, 0.6254], ["As", "8c", 0.2103, 0.6077, 0.8542], ["As", "8c", 0.2526, 0.1429, 0.3541], ["Se", "8c", 0.1704, 0.1262, 0.1548], ["Se", "8c", 0.2271, 0.2372, 0.3739], ["Se", "8c", 0.2079, 0.1239, 0.6548], ["Se", "8c", 0.2391, 0.5135, 0.8744]], "relaxed_in": "r²SCAN", "starting_structure": "a measured one from the Crystallography Open Database", "before_relaxation": {"space_group": "Pbca", "cell": {"a": 5.83, "b": 24.27, "c": 11.82}, "sites": [["Na", "8c", 0.199, 0.2481, 0.1247], ["Na", "8c", 0.2401, 0.5007, 0.6266], ["As", "8c", 0.2122, 0.6122, 0.8565], ["As", "8c", 0.2252, 0.1385, 0.3559], ["Se", "8c", 0.1426, 0.1219, 0.1553], ["Se", "8c", 0.2031, 0.2331, 0.3734], ["Se", "8c", 0.2068, 0.1284, 0.6553], ["Se", "8c", 0.2405, 0.5182, 0.8761]]}}, "values": {"volume_Å3_per_atom": 26.84, "density_g_per_cm3": 3.96, "formation_energy_eV_per_atom": -0.65, "cohesive_energy_eV_per_atom": 2.9, "band_gap_eV": 1.35, "least_direct_gap_eV": 1.35, "magnetic_order": "none"}, "measured": ["Measured at an unlisted temperature: a = 5.830 Å, b = 24.270 Å and c = 11.820 Å (Eisenmann and Schäfer, Zeitschrift für anorganische und allgemeine Chemie 456, 87, 1979; COD 1527333). The relaxed volume is 2.7% larger. In the measured cell, the relaxed fractional coordinates put every atom within 0.20 Å of its measured place."], "notes_on_the_results": {"notes": ["Relaxed NaAsSe₂: space group Pbca, 64 atoms in the primitive cell, 26.84 Å³ per atom, 3.96 g/cm³", "Neighbours: Na1 and Na2 have 6 Se at 2.95 to 3.12 Å [NaSe₆ octahedron, angles 76 to 105°]. As1 and As2 have 3 Se at 2.32 to 2.49 Å [AsSe₃ trigonal pyramid]. Se1 and Se3 have 2 As at 2.47 to 2.49 Å (102° apart) and 2 Na at 3.07 to 3.12 Å. Se2 and Se4 have 1 As at 2.32 Å and 4 Na at 2.95 to 3.02 Å.", "Formation energy: −0.650 eV per atom, from bcc Na (space group Im-3m), black As (space group Cmce, not its usual form) and trigonal Se (space group P3_121).", "Magnetism: no moments survive from a start with parallel spins.", "Band gap (r²SCAN): 1.35 eV, direct, at Γ."]}, "run_times": {"this_calculation": ["The learned potential PET-MAD, first guess at the structure, which DFT may not use (64 atoms): 12 s on 4 vCPUs (Intel Xeon).", "r²SCAN single point, 2 runs (64 atoms): 76 s (8 k-points, spin-polarised) and 3.0 min (30 k-points) on 16 vCPUs (Intel Xeon).", "r²SCAN relaxation (64 atoms, 8 k-points, 8 steps): 3.4 min on 16 vCPUs (Intel Xeon).", "r²SCAN single point with band energies, 2 runs (64 atoms, 8 k-points): 72 s (bands at 44 k-points) and 2.0 min (bands at 9 k-points) on 16 vCPUs (AMD EPYC).", "Together these used 2.9 vCPU-hours."]}}